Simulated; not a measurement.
{"property": "capture of carriers at a defect's level", "host": "wurtzite GaN", "formula": "GaN", "space_group": "P6_3mc", "defect": "Al on a site of Ga next to Fe on a site of Ga", "symbol": "Al_Ga–Fe_Ga", "level": "(0/-1)", "series": ["Capture at the levels of Al_Ga–Fe_Ga in wurtzite GaN", "Capture at the (0/-1) level of Al_Ga in wurtzite GaN, alone and with a neighbouring defect", "Capture at the (0/-1) level of Fe_Ga in wurtzite GaN, alone and with a neighbouring defect"], "method": "Every value is calculated by DFT, and not measured, in our plane-wave PAW DFT code. Each is under its method's name: the screened hybrid HSE06; DD-r²SCAN, which is r²SCAN with a share of 1/ε∞ = 0.184 of unscreened exact exchange; the middle-range hybrid HISS; or plain r²SCAN, whose gap is too narrow. The cell has 156 sites, on r²SCAN's lattice, with one mean-value k-point and smooth cutoffs centred on 480 eV (HSE06 and HISS) and 510 eV (DD-r²SCAN and r²SCAN). Each charge's start came from a search of many sites, shapes and spins in r²SCAN and HSE06, on an earlier build. HSE06 relaxed those starts. To find two states that a downhill path joins, one charge's structure is then given the other charge and relaxed. Each method relaxed both states at those spins, and followed each along the line through the minima, with closed shells kept unpolarised. Lower electronic states were searched for at both minima's structures, and not at the other points. The points take a looser SCF tolerance than the default, which moved a test's energy by under 0.2 meV. Where the carrier leaves its orbital on the defect, the difference of the two curves is extended as a straight line. Levels have Kumagai and Oba's correction (Phys. Rev. B 89, 195205), and count from that method's own band edges. The ions beyond the cell are added, as a second vibration that a point charge displaces, to the relaxation energies, Huang–Rhys factors, light, barriers and cross-sections. Cross-sections follow Alkauskas, Yan and Van de Walle (Phys. Rev. B 90, 075202), on each method's anharmonic curves. All take HSE06's electron–phonon coupling with the bands within 26 meV of the edge, uncorrected for the cell's charge, and a point charge's Sommerfeld factor at HSE06's harmonic mean mass. That analysis is by our own code. There is no spin–orbit coupling, dispersion term, vibrational entropy or narrowing of the gap by vibrations.", "lab_check": {"result": "This kind missed most of the marks that were set before it was compared with measurements. Only its levels passed. The figures are HSE06's, mostly for Si, Ge and GaN, and no gate oxide or silicon nitride was checked.", "levels": "Passed in HSE06 and DD-r²SCAN, and missed in the other two. 55 of 57 were found, and missed by 0.13 eV on average (10% of the gap), and by up to 0.67. DD-r²SCAN's missed by 0.13, HISS's by 0.18 and r²SCAN's by 0.28. Differences within a host missed by 0.14 eV, which is 90% of their mean size, though those over 0.2 eV had the right sign in 93% of pairs. The only three in oxides (Ga₂O₃ and ZnO) were all about 0.4 eV too shallow (34 to 71% of their depth). HSE06's gaps of GaN and AlN are 8% too narrow, and the other hybrids' 5 to 16% too wide. Oxides' gaps may be further off.", "relaxation_energies": "Missed. 20 were too large by 0.17 eV on average (53% of the measured mean), as an offset and not a factor, and the other hybrids' were larger still. In GaN about 0.07 eV of that comes from how the measured ones are defined. Changes within a host were good to 28%, and those over 0.1 eV had the right sign in 96% of pairs. Ten phonon energies were 37% too low, largely as they leave out the ions beyond the cell.", "light": "Missed. All 16 energies were too low, by 0.45 eV on average (17%; DD-r²SCAN's missed by 12% and HISS's by 11%) and by up to 1.3 in ZnO, though changes over 0.2 eV within a host all had the right sign. Ten widths in GaN were within 11% on average, but their order was unreliable.", "cross_sections": "Missed badly. 30 of 44 got a value. The 16 that release under three times their relaxation energy were off by a median factor of 10, and by up to 10⁵. The other 14 were off by a median factor of about 6,000, and by up to 10¹⁰ or more, nearly all too low, as were all 7 at attractive centres.", "barriers": "Missed. The cross-sections' own had a value for only 11, which missed by 0.02 eV on average, or as much as their size. Of the 16 classical barriers on the curves, 8 were under 0.1 eV, and the rest were 0.12 to 2.3 eV. So a high barrier or a small cross-section here doesn't show that the real capture is slow."}, "known_error": "A random sample, of 69 levels of 25 defects, was repeated in HSE06 in a cell about twice as large, at one k-point. In gaps over 2 eV the levels moved by 0.3% of the gap on average, the relaxation energies by 1.5% of their mean and the barriers by 5% of theirs. In narrower gaps those were 1.3%, 7% and 27%, the last mostly in a few cases. Cross-sections typically moved under twofold, but at worst by over 10⁵ (in Ge). By the later, fuller set of those repeats, about one in nine distances between the minima, and one in seven Huang–Rhys factors, moved by 10% or more. Searching 26 crossings in all coordinates changed their barriers by about 20% of their mean, and lowered 5 by over 0.1 eV. In a small cell, VASP's HSE06 repeated 172 sums of the two relaxation energies to 0.3% of their mean in the wider gaps, and to 0.5% in the narrower. In one more it ended in another electronic state, and was 55% higher. A barrier that rests on an extended curve is rough. Searching 61 defects again, with three times the random moves, found a lower state at 7 of their 183 stable charges (4%).", "definitions": "Q is the mass-weighted distance along the straight line from the higher charge's minimum (x = 0) to the lower's (x = 1). A charge's relaxation energy is its energy at the other's structure above its own minimum. Its phonon energy is from the cell's curvature along Q about that minimum, and its Huang–Rhys factor counts the phonons in its relaxation. A barrier on the curves is the least classical energy at which the two states meet, with the carrier at its band's edge. Tunnelling or a crossing off the line can make a real activation energy far lower, and a repulsive centre's field adds to it. Marcus's is (released − λ)²/4λ, for the mean relaxation energy λ, where the two are within twofold. A capture is inverted if it releases more than the final charge's relaxation energy. Light's energies are vertical ones, between the level and that band's edge. They're given where they lie in the gap and both charges keep the carrier on the defect, and don't show that it glows. A width is at half height, for a Gaussian. It takes one vibration along the line for all those in the cell, and so is narrower than they would give wherever soft and stiff ones both take part. A cross-section is for direct capture by many phonons alone, into one final structure, and is the coefficient over √(3kT/m), with the density-of-states mass. It leaves out capture through excited or hydrogen-like states, other vibrations, Auger capture and light, so a real one can be far larger. The carrier is taken to be in its band, though many oxides trap holes by themselves. A host's atom between the sites, with an empty site beside it, has sometimes just swung aside by about 1 Å, with its bonds whole. A small v is a vacancy.", "notes_with_values_in_HSE06_unless_they_name_another_method": ["Some of these results are doubtful; see the notes after them."], "band_gap_eV": {"HSE06": 3.21, "DD-r²SCAN": 3.69, "HISS": 4.06, "r²SCAN": 2.36}, "level_above_valence_band_eV": {"HSE06": 2.69, "DD-r²SCAN": 3.04, "HISS": 2.74, "r²SCAN": 2.46}, "distance_between_the_minima_u½Å": {"HSE06": 0.9, "DD-r²SCAN": 0.92, "HISS": 0.94, "r²SCAN": 0.87}, "longest_move_of_an_atom_Å": {"HSE06": 0.09, "DD-r²SCAN": 0.09, "HISS": 0.09, "r²SCAN": 0.08}, "part_of_each_relaxation_energy_from_ions_beyond_the_cell_eV": 0.14, "states": [{"charge": 0, "net_spin_μB": 5, "structure_in_HSE06": "One Al lies on a 4-fold site of Ga, with 4 N at 1.89 to 1.91 Å. One Fe lies on a 4-fold site of Ga, with 4 N at 1.96 to 1.97 Å. Those two atoms are 3.18 Å apart.", "relaxation_energy_eV": {"HSE06": 0.56, "DD-r²SCAN": 0.58, "HISS": 0.64, "r²SCAN": 0.47}, "phonon_energy_meV": {"HSE06": 67, "DD-r²SCAN": 67, "HISS": 71, "r²SCAN": 62}, "Huang_Rhys_factor": {"HSE06": 7.8, "DD-r²SCAN": 8.0, "HISS": 8.6, "r²SCAN": 6.9}}, {"charge": -1, "net_spin_μB": 4, "structure_in_HSE06": "One Al lies on a 4-fold site of Ga, with 4 N at 1.85 to 1.91 Å. One Fe lies on a 4-fold site of Ga, with 4 N at 2.04 to 2.06 Å. Those two atoms are 3.17 Å apart.", "relaxation_energy_eV": {"HSE06": 0.54, "DD-r²SCAN": 0.56, "HISS": 0.62, "r²SCAN": 0.44}, "phonon_energy_meV": {"HSE06": 63, "DD-r²SCAN": 63, "HISS": 66, "r²SCAN": 58}, "Huang_Rhys_factor": {"HSE06": 7.9, "DD-r²SCAN": 8.1, "HISS": 8.8, "r²SCAN": 6.7}}], "electron_capture": {"reaction": "Al_Ga–Fe_Ga(0) + e⁻ → Al_Ga–Fe_Ga(-1)", "centre": "neutral", "energy_released_eV": {"HSE06": 0.52, "DD-r²SCAN": 0.65, "HISS": 1.32, "r²SCAN": -0.09}, "barrier_on_the_curves_eV": {"HSE06": 0.0, "DD-r²SCAN": 0.0}, "Marcus's_barrier_eV": {"HSE06": 0.0, "DD-r²SCAN": 0.0, "HISS": 0.19, "r²SCAN": 0.17}, "emitted_light_eV": {"DD-r²SCAN": 0.09, "HISS": 0.7}, "its_width_at_0_K_eV": {"HISS": 0.5}, "absorbed_light_that_frees_the_carrier_eV": {"HSE06": 1.08, "DD-r²SCAN": 1.22, "HISS": 1.96, "r²SCAN": 0.38}, "direct_multiphonon_cross_section_at_300_K_cm²": {"HSE06": 3.7e-17, "DD-r²SCAN": 3.9e-17, "HISS": 1.3e-18, "r²SCAN": 3.5e-20}, "its_range_among_the_hybrids_in_decades": 1.5, "in_HSE06": {"coupling_eV_per_u½Å": 0.0061, "coupling_taken_at": "Al_Ga–Fe_Ga(-1)", "Sommerfeld_factor_at_300_K": 1.0, "coefficient_at_300_K_cm³_per_s": 9.6e-10, "cross_section_cm²": {"150 K": 5.5e-17, "450 K": 2.8e-17}, "its_activation_energy_near_300_K_eV": -0.02}}, "hole_capture": {"reaction": "Al_Ga–Fe_Ga(-1) + h⁺ → Al_Ga–Fe_Ga(0)", "centre": "attractive", "energy_released_eV": {"HSE06": 2.69, "DD-r²SCAN": 3.04, "HISS": 2.74, "r²SCAN": 2.46}, "barrier_on_the_curves_eV": {"DD-r²SCAN": "over 2.5"}, "Marcus's_barrier_eV": {"HSE06": 2.09, "DD-r²SCAN": "over 2.5", "HISS": 1.78, "r²SCAN": 2.17}, "emitted_light_eV": {"HSE06": 2.13, "DD-r²SCAN": 2.47, "HISS": 2.1, "r²SCAN": 1.98}, "its_width_at_0_K_eV": {"HSE06": 0.47, "DD-r²SCAN": 0.48, "HISS": 0.51, "r²SCAN": 0.43}, "absorbed_light_that_frees_the_carrier_eV": {"DD-r²SCAN": 3.6, "HISS": 3.36}, "doubts_on_the_cross_section": "In HSE06 the capture releases over three times its relaxation energy, where one vibration gives far too little, and other routes usually take over. The coupling along the line is very weak, as it is where symmetry forbids it, so other vibrations, or a band just past the edge, may carry the capture. An attractive centre often captures much faster through its hydrogen-like states.", "direct_multiphonon_cross_section_at_300_K_cm²": {"HSE06": "under 1e-24", "DD-r²SCAN": "under 1e-24", "HISS": "under 1e-24", "r²SCAN": "under 1e-24"}, "in_HSE06": {"coupling_eV_per_u½Å": 0.0011, "coupling_taken_at": "Al_Ga–Fe_Ga(-1)", "Sommerfeld_factor_at_300_K": 12.0}}, "agreement_between_methods": {"the_level_lies": {"in the gap's upper half": "HSE06, DD-r²SCAN and HISS", "outside the gap": "r²SCAN"}, "the_lower_barrier_on_the_curves_is": {"the electron's": "HSE06, DD-r²SCAN, HISS and r²SCAN"}, "the_electron's_capture_is": {"not inverted": "HSE06 and r²SCAN", "inverted": "DD-r²SCAN and HISS"}, "the_hole's_capture_is": {"inverted": "HSE06, DD-r²SCAN, HISS and r²SCAN"}, "range_of_λ_among_the_hybrids_as_percent_of_its_mean": 13}, "atoms_in_HSE06": {"orbital_that_takes_the_carrier": "By Löwdin's projections at x = 0.5 and one k-point, which can make like atoms differ, it has 90% on Fe1 (mostly d), and 0% on the half of the atoms that is furthest from the defect.", "bonds_and_near_distances_that_change_most_Å_from_0_to_-1": ["N7–Fe1 1.969 → 2.061", "N5–Fe1 1.964 → 2.045", "N6–Fe1 1.967 → 2.045", "N1–Fe1 1.972 → 2.044", "N1–Ga1 1.950 → 1.908", "Ga2–N5 1.952 → 1.910"], "columns": "atom | place at x = 0, in Å from the defect's middle | move to x = 1, in Å | moments at x = 0 and 1, in μB | Bader charges likewise", "nearest_atoms": ["Al1 | -0.79 -1.38 0.00 | -0.01 0.00 0.00 | 0.02 0.01 | 2.48 2.48", "Fe1 | 0.79 1.38 0.00 | -0.01 0.00 -0.01 | 4.05 3.54 | 1.61 1.24", "N1 | -0.81 0.41 -0.62 | -0.07 -0.04 -0.01 | 0.15 0.06 | -1.87 -1.91", "N2 | -2.35 -2.27 -0.62 | -0.01 -0.02 0.00 | 0.00 0.00 | -1.88 -1.88", "N3 | 0.76 -2.27 -0.62 | 0.00 0.00 0.00 | 0.00 0.00 | -1.88 -1.88", "N4 | -0.79 -1.37 1.91 | -0.01 -0.01 0.00 | 0.00 0.00 | -1.88 -1.88", "N5 | 2.41 0.46 -0.64 | 0.07 -0.02 -0.03 | 0.16 0.06 | -1.67 -1.70", "N6 | 0.80 3.24 -0.64 | 0.01 0.07 -0.03 | 0.15 0.06 | -1.67 -1.70", "N7 | 0.80 1.39 1.97 | -0.01 -0.01 0.08 | 0.15 0.06 | -1.67 -1.70", "Ga1 | -2.38 1.38 0.01 | 0.00 -0.01 -0.01 | 0.02 0.01 | 1.69 1.68", "Ga2 | 2.40 0.47 -2.59 | 0.01 0.00 0.01 | 0.02 0.01 | 1.69 1.68"]}, "curves_in_HSE06": {"columns": "x | Q in u½Å | the cell's energy in eV above its own minimum, of Al_Ga–Fe_Ga(0) | of Al_Ga–Fe_Ga(-1). Brackets mark a point that the curve leaves out, as one charge's electrons are changing their state there or before it, and a dash one that wasn't obtained.", "points": ["-2.31 | -2.08 | 2.612 | –", "-1.72 | -1.55 | 1.411 | (2.707)", "-1.15 | -1.03 | 0.611 | 1.888", "-0.57 | -0.51 | 0.147 | 0.995", "0.00 | 0.00 | 0.000 | 0.397", "0.25 | 0.23 | 0.027 | 0.221", "0.50 | 0.45 | 0.107 | 0.098", "0.75 | 0.68 | 0.237 | 0.024", "1.00 | 0.90 | 0.416 | 0.000", "1.60 | 1.44 | 1.032 | 0.136", "2.27 | 2.04 | 2.001 | 0.591", "2.96 | 2.67 | 3.302 | 1.389", "3.72 | 3.35 | 4.987 | 2.586"]}, "host_crystal": {"primitive_cell_Å": ["3.1839 0.0000 0.0000", "-1.5920 2.7574 0.0000", "0.0000 0.0000 5.1846"], "supercell_matrix": [[3, -1, 1], [-2, -3, 2], [1, -2, -2]], "nearest_image_Å": 12.6, "means_over_directions_in_r²SCAN": {"optical_permittivity": 5.43, "static_permittivity": 9.95, "mean_longitudinal_optical_phonon_meV": 91}, "masses_of_one_band_and_valley_in_HSE06": {"electron": {"density_of_states": 0.2, "harmonic_mean": 0.2}, "hole": {"density_of_states": 1.4, "harmonic_mean": 0.51}}}, "notes_on_the_results": {"notes_with_values_in_HSE06_unless_they_name_another_method": ["In r²SCAN the level lies outside the gap, so one of the two charges would give up its carrier to a band."]}, "run_times": ["HSE06 relaxation and search for lower electronic states in our DFT code, 3 runs (156 atoms): 27 to 58 s each on one H100.", "HSE06 in our DFT code: both charges' relaxations, the points of both curves, and the searches for lower electronic states (156 atoms): 291 s on one H100.", "HSE06 relaxation of the perfect supercell, and band edges in the primitive cell, in our DFT code (156 atoms): 19 s on one H200.", "HSE06 electron–phonon couplings with the band edges in our DFT code (156 atoms): 119 s on one H100.", "DD-r²SCAN in our DFT code: both charges' relaxations, the points of both curves, and the searches for lower electronic states (156 atoms): 361 s on one H100.", "DD-r²SCAN relaxation of the perfect supercell, and band edges in the primitive cell, in our DFT code (156 atoms): 17 s on one H200.", "HISS in our DFT code: both charges' relaxations, the points of both curves, and the searches for lower electronic states (156 atoms): 371 s on one H100.", "HISS relaxation of the perfect supercell, and band edges in the primitive cell, in our DFT code (156 atoms): 28 s on one H200.", "r²SCAN in our DFT code: both charges' relaxations, the points of both curves, and the searches for lower electronic states (156 atoms): 1,756 s on 32 vCPUs (AMD EPYC 9755).", "r²SCAN relaxation of the perfect supercell, and band edges in the primitive cell, in our DFT code (156 atoms): 12 s on one H200."]}